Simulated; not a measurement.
{"formula": "Ba2GeAs2", "space_group": "P2_1/c", "property": "point defect", "of": {"defect": "Te on As's site", "site": ["As", "4e", 0.2436, 0.099, 0.6671]}, "method": {"name": "r²SCAN+rVV10 supercell at one k-point, searched from several starting structures in PBEsol, corrected for its size, and set against HSE06's band edges", "program": "VASP 6.6.1, with our DFT code for the band edges and the permittivity, and pydefect 0.10.1 for the correction"}, "notes": ["Charges from +3 to −1 were calculated, in a supercell of 60 atoms whose images lie 9.7 Å apart. There, at one mean-value k-point, away from Γ, VASP relaxed 16 defect structures with PBEsol, and then, with r²SCAN+rVV10, the best at each charge that the defect held. A relaxation stops, often at its first step in the second functional, once it is predicted to gain under 4 meV more in the first or 8 meV in the second, and that gain is counted. One that runs out of steps may have up to 50 meV left. The size correction (after Kumagai and Oba) uses a static permittivity of 14.9 to 18.9 by axis. Of two sites it is on the one that is lowest at a charge of +1, by 0.02 eV in PBEsol. Its other charges were started only there, and on another site its levels may differ.", "Only the nearest neighbours are listed, so longer bonds may be left out."], "caution": "Some of these results are doubtful; see the notes after them.", "values": {"host_band_gap_eV": 0.91, "stable_charges": null, "transition_levels": [{"charges": "+1/0", "above_valence_band_eV": null, "below_conduction_band_eV": null}, {"charges": "0/-1", "above_valence_band_eV": null, "below_conduction_band_eV": null}], "formation_energy_with_fermi_level_at_valence_band_top_eV": {"+1": 0.76, "0": null, "-1": 2.25}, "formation_energy_with_fermi_level_in_mid_gap_eV": null, "growth_for_these_energies": {"favours_the_defect": "most", "chemical_potentials_from_elements_at_0_K_eV": {"Te": -2.29, "As": -0.85}, "in_equilibrium_with": ["elemental Ge", "solid BaTe from the Materials Project"]}, "unpaired_electrons": {"+1": 0, "0": 1, "-1": 0}}, "structure": {"cell": {"a": 8.743, "b": 9.69, "c": 7.662, "beta": 106.04}, "sites": [["Ba", "4e", 0.0034, 0.1418, 0.2577], ["Ba", "4e", 0.4824, 0.6625, 0.1022], ["Ge", "4e", 0.3604, 0.0318, 0.9756], ["As", "4e", 0.2363, 0.6003, 0.6637], ["As", "4e", 0.2436, 0.099, 0.6671]], "relaxed_in": "r²SCAN+rVV10", "starting_structure": "a calculated one from the Materials Project"}, "ground_state": {"method": "r²SCAN+rVV10", "program": "our DFT code", "energy_above_hull_meV_per_atom": 0, "magnetic_order": "none"}, "notes_on_the_results": {"notes": ["Aligned by the mean electrostatic potential, HSE06's valence-band top lies 0.15 eV below r²SCAN+rVV10's, and its conduction-band bottom 0.10 eV above r²SCAN+rVV10's, whose gap is 0.66 eV with the supercell's settings. Unless it is said below, a deep level stays put while those edges move, so its depth changes by that edge's shift.", "The charges' crossing (+1/−1) lies 0.74 eV above the valence-band top.", "At a charge of +1, it has 1 Ge at 2.66 Å, where As had 1 Ge at 2.39 Å. At a charge of −1, it has 1 Ge at 2.81 Å and 1 Ba at 3.38 Å, where As had 1 Ge at 2.39 Å and 1 Ba at 3.28 Å, and one Ge atom has moved 0.8 Å off its site. At a charge of 0 the defect has the localised electron. 20% of its orbital is on one Ge, with 18% on another Ge and 14% in all on two As nearby. The first Ge's 2 bonds to As, of 2.38 Å, lengthen by 0.06 Å, and its bond to Ge, of 2.46 Å, lengthens by 0.10 Å. The Ge moves 0.26 Å relative to those neighbours.", "The following capture's numbers are only for information, and aren't settled, since the energy of one of its two charges isn't. At a charge of 0 the defect can capture a hole from the valence-band top, which frees 0.60 eV. The atoms then move, by 3.1 amu^½ Å in mass-weighted distance, and give 0.22 eV to phonons, so the emission peaks at 0.37 eV. Of that relaxation, 0.04 eV is the correction for the cell's size, mostly for the ions' polarisation beyond it. The motion and its forces are only those within the cell. By the forces that set off that motion, the phonons' mean energy is 20 meV, and so the Huang–Rhys factor is 11. That makes the band 0.16 eV wide at half its height in the cold, and 0.26 eV at 300 K. The two states' parabolas cross 0.16 eV up, which is the classical barrier to capture without light. Any error in HSE06's gap passes into these energies.", "At a charge of 0 the electron is loosely trapped. In our tests such ones came out up to 1.1 eV deeper than in HSE06, so that charge's energy and levels aren't settled. That charge may be the lowest in mid-gap, so the energy there isn't settled.", "These numbers aren't settled, and are only for information. The charges that came out stable are +1, 0 and −1. With the Fermi level at the valence-band top, the formation energy came out at 1.36 eV at a charge of 0. A localised carrier's energy is from an orbital of the distorted cell without it, and moves with its band edge from r²SCAN to HSE06. Counted from the valence-band top, the runs put the level (+1/0) at 0.60 eV and the level (0/−1) at 0.89 eV. In mid-gap the formation energy came out at 1.22 eV.", "The remaining notes are on the crystal's structure and ground state.", "At its size, the gap in r²SCAN+rVV10 is typically 20 to 40% too narrow, by our tests, and can be under half the real one."], "on_the_method": {"known_error": "Twenty donors' levels were 0.15 eV from measured ones on average, but the seven deeper than 0.1 eV were 0.4 off and the worst 1.4; formation energies were 0.5 eV off for Schottky and Frenkel pairs, nearly all in halides, and a like calculation of neutral oxygen vacancies was 0.8 eV off."}}, "run_times": {"this_property": ["Our DFT code, r²SCAN single point (20 atoms, 16 k-points): 16 s on 4 vCPUs (AMD EPYC).", "Our DFT code, r²SCAN single point (20 atoms, 72 k-points): 14 s on 16 vCPUs (AMD EPYC).", "Our DFT code, r²SCAN single point with band energies, 3 runs (20 atoms, 40 k-points): from 13 s (bands at 29 k-points) to 34 s (bands at 99 k-points) on 16 vCPUs (AMD EPYC), summing to 62 s.", "Our DFT code, HSE06 single point with band energies (20 atoms, 24 k-points, bands at 3 k-points): 4.5 min on 32 vCPUs (AMD EPYC).", "Our DFT code, r²SCAN single point with band energies (20 atoms, 36 k-points, bands at 4 k-points): 10 s on 16 vCPUs (Intel Xeon).", "Our DFT code, r²SCAN DFPT Γ-point phonons, permittivity and Born charges with their ground state (20 atoms, 40 k-points, further k-points of its own for the field's response): 3.9 min on 16 vCPUs (AMD EPYC).", "pydefect, finite-size charge corrections, 32 runs: 2 to 6 s each on 4 vCPUs (AMD EPYC), summing to 1.8 min.", "Its runs, timed or not, include those on the perfect crystal, and any on an element, but not those behind its hull of competing phases."]}}